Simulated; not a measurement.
{"material": "amorphous Zr₀.₉Al₀.₁O₁.₉₅ on GaN", "family": "amorphous insulators on GaN and silicon carbide", "design": {"channel": "GaN", "host": "Zr", "guest": "Al", "share": 0.1, "nitrogen": 0}, "what": "one periodic stack of amorphous Zr₀.₉Al₀.₁O₁.₉₅ and GaN(0001), with two interfaces", "formula": "Al4Ga120Zr33H18N120O81", "method": "Quenched from the melt with the learned potential PET-MAD, and partly relaxed in r²SCAN with the channel's inner planes held. The barriers use this stack's line-up, HSE06 edges for the channel, and dielectric-dependent PBE0 edges for the vibrating glass. The channel is two mirrored halves, whose backs are capped with hydrogen and face each other across a gap.", "check_against_measurements": {"summary": "Barriers for holes were compared with 18 photoemission values from three groups, mostly of simple oxides on GaN. A change of insulator within one group's values was 0.63 eV off, against 1.03 eV for predicting no change, but among the metal oxides alone it was hardly better than predicting no change. Barriers for electrons failed the same check (1.6 eV off, no better than no change), and oxynitrides, the interface's own dipole and the other properties are unchecked.", "properties": {"barrier for holes": {"bar": "missed, with an error in a change of 0.63 eV, where 0.5 was allowed and predicting no change gives 1.03", "least_change_taken_as_resolved": "0.65 eV"}}, "failed": {"barrier for electrons": "an error in a change of 1.63 eV, against a bar of 0.50 and 1.60 for predicting no change"}}, "known_limit": "Against 12 measured cases on GaN and SiC, ten of this method's conduction edges were within about 0.8 eV, as often high as low. MgO's was about 3 eV too low, and that of an oxide of Al and Ti 1.5 eV too high. So a change in the barrier for electrons between insulators was no better than predicting none.", "caveats": ["By our own rule, a cell is partly crystallised if its cations' strongest Bragg peak is over half a perfect crystal's. Glassy ones have 0.15 to 0.4 of it, and some lie between.", "The hybrid's gaps of these glasses can miss those of real films by about 2 eV either way. Silica's is 9.9 eV against a measured 8.9 (Afanas'ev and Stesmans, 2000), and MgO's barriers on GaN are 2.3 eV for holes and 0.1 for electrons, against a measured 1.2 and 2.8 (Supardan and colleagues, 2019)."], "against_photoemission": "This very pair wasn't compared. In the check's ZrO₂ on GaN, the insulator's conduction edge over the channel's valence edge is 0.32 eV below one group's measured value, and the barrier for holes is 0.75 eV above one group's measured value. This design may miss by another amount.", "quench_ps": 13.8, "partly_crystallised": false, "strongest_bragg_peak_of_the_cations": 0.421, "barriers_ev": {"electrons": 1.296, "holes": 1.195}, "r2scan_gap_at_one_k_point_ev": 2.309, "largest_force_left_ev_angstrom": 0.132, "structure_from_learned_potential": {"lattice_angstrom": [[9.567, 5.524, 0.0], [-9.567, 5.524, 0.0], [0.0, 0.0, 45.262]], "sites_fractional": [["Ga", 0.9965, 0.4982, 0.6188], ["Ga", 0.1696, 0.8331, 0.6173], ["Ga", 0.0035, 0.0032, 0.6211], ["Ga", 0.1678, 0.3339, 0.6178], ["Ga", 0.3319, 0.666, 0.6196], ["Ga", 0.3339, 0.1643, 0.6206], ["Ga", 0.4986, 0.4991, 0.6179], ["Ga", 0.6679, 0.8326, 0.6201], ["Ga", 0.5042, 0.0025, 0.6206], ["Ga", 0.6667, 0.3366, 0.6194], ["Ga", 0.8345, 0.667, 0.6207], ["Ga", 0.8366, 0.1649, 0.6227], ["N", 0.1662, 0.6644, 0.6049], ["N", 0.3376, 0.0004, 0.6053], ["N", 0.1695, 0.1672, 0.6056], ["N", 0.3333, 0.5013, 0.605], ["N", 0.4988, 0.8329, 0.6064], ["N", 0.4969, 0.3316, 0.6052], ["N", 0.6667, 0.666, 0.6057], ["N", 0.8363, 0.0, 0.6063], ["N", 0.6726, 0.1699, 0.6068], ["N", 0.8323, 0.5011, 0.6051], ["N", 0.0008, 0.8353, 0.6065], ["N", 0.9989, 0.3316, 0.6061], ["Ga", 0.1667, 0.666, 0.5621], ["Ga", 0.3347, 0.0006, 0.5624], ["Ga", 0.1672, 0.1661, 0.5625], ["Ga", 0.3334, 0.5004, 0.562], ["Ga", 0.4998, 0.8335, 0.5629], ["Ga", 0.4993, 0.3326, 0.5623], ["Ga", 0.6671, 0.667, 0.5626], ["Ga", 0.8341, 0.0005, 0.5631], ["Ga", 0.6682, 0.1672, 0.5632], ["Ga", 0.8329, 0.5003, 0.5624], ["Ga", 0.9994, 0.8338, 0.5628], ["Ga", 0.9989, 0.3324, 0.5627], ["N", 0.0, 0.5, 0.5484], ["N", 0.1667, 0.8333, 0.5484], ["N", 0.0, 0.0, 0.5484], ["N", 0.1667, 0.3333, 0.5484], ["N", 0.3333, 0.6667, 0.5484], ["N", 0.3333, 0.1667, 0.5484], ["N", 0.5, 0.5, 0.5484], ["N", 0.6667, 0.8333, 0.5484], ["N", 0.5, 0.0, 0.5484], ["N", 0.6667, 0.3333, 0.5484], ["N", 0.8333, 0.6667, 0.5484], ["N", 0.8333, 0.1667, 0.5484], ["Ga", 0.0, 0.5, 0.5051], ["Ga", 0.1667, 0.8333, 0.5051], ["Ga", 0.0, 0.0, 0.5051], ["Ga", 0.1667, 0.3333, 0.5051], ["Ga", 0.3333, 0.6667, 0.5051], ["Ga", 0.3333, 0.1667, 0.5051], ["Ga", 0.5, 0.5, 0.5051], ["Ga", 0.6667, 0.8333, 0.5051], ["Ga", 0.5, 0.0, 0.5051], ["Ga", 0.6667, 0.3333, 0.5051], ["Ga", 0.8333, 0.6667, 0.5051], ["Ga", 0.8333, 0.1667, 0.5051], ["N", 0.1667, 0.6667, 0.491], ["N", 0.3333, 1.0, 0.491], ["N", 0.1667, 0.1667, 0.491], ["N", 0.3333, 0.5, 0.491], ["N", 0.5, 0.8333, 0.491], ["N", 0.5, 0.3333, 0.491], ["N", 0.6667, 0.6667, 0.491], ["N", 0.8333, 1.0, 0.491], ["N", 0.6667, 0.1667, 0.491], ["N", 0.8333, 0.5, 0.491], ["N", 0.0, 0.8333, 0.491], ["N", 1.0, 0.3333, 0.491], ["Ga", 0.1667, 0.6667, 0.4477], ["Ga", 0.3333, 1.0, 0.4477], ["Ga", 0.1667, 0.1667, 0.4477], ["Ga", 0.3333, 0.5, 0.4477], ["Ga", 0.5, 0.8333, 0.4477], ["Ga", 0.5, 0.3333, 0.4477], ["Ga", 0.6667, 0.6667, 0.4477], ["Ga", 0.8333, 1.0, 0.4477], ["Ga", 0.6667, 0.1667, 0.4477], ["Ga", 0.8333, 0.5, 0.4477], ["Ga", 0.0, 0.8333, 0.4477], ["Ga", 1.0, 0.3333, 0.4477], ["N", 0.0, 0.5, 0.4336], ["N", 0.1667, 0.8333, 0.4336], ["N", 0.0, 0.0, 0.4336], ["N", 0.1667, 0.3333, 0.4336], ["N", 0.3333, 0.6667, 0.4336], ["N", 0.3333, 0.1667, 0.4336], ["N", 0.5, 0.5, 0.4336], ["N", 0.6667, 0.8333, 0.4336], ["N", 0.5, 0.0, 0.4336], ["N", 0.6667, 0.3333, 0.4336], ["N", 0.8333, 0.6667, 0.4336], ["N", 0.8333, 0.1667, 0.4336], ["Ga", 0.0, 0.5, 0.3904], ["Ga", 0.1667, 0.8333, 0.3904], ["Ga", 0.0, 0.0, 0.3904], ["Ga", 0.1667, 0.3333, 0.3904], ["Ga", 0.3333, 0.6667, 0.3904], ["Ga", 0.3333, 0.1667, 0.3904], ["Ga", 0.5, 0.5, 0.3904], ["Ga", 0.6667, 0.8333, 0.3904], ["Ga", 0.5, 0.0, 0.3904], ["Ga", 0.6667, 0.3333, 0.3904], ["Ga", 0.8333, 0.6667, 0.3904], ["Ga", 0.8333, 0.1667, 0.3904], ["N", 0.1667, 0.6667, 0.3762], ["N", 0.3333, 1.0, 0.3762], ["N", 0.1667, 0.1667, 0.3762], ["N", 0.3333, 0.5, 0.3762], ["N", 0.5, 0.8333, 0.3762], ["N", 0.5, 0.3333, 0.3762], ["N", 0.6667, 0.6667, 0.3762], ["N", 0.8333, 1.0, 0.3762], ["N", 0.6667, 0.1667, 0.3762], ["N", 0.8333, 0.5, 0.3762], ["N", 0.0, 0.8333, 0.3762], ["N", 1.0, 0.3333, 0.3762], ["H", 0.3333, 1.0, 0.3537], ["H", 0.1667, 0.1667, 0.3537], ["H", 0.3333, 0.5, 0.3537], ["H", 0.5, 0.8333, 0.3537], ["H", 0.6667, 0.6667, 0.3537], ["H", 0.6667, 0.1667, 0.3537], ["H", 0.8333, 0.5, 0.3537], ["H", 0.0, 0.8333, 0.3537], ["H", 1.0, 0.3333, 0.3537], ["Ga", 0.0007, 0.5003, 0.001], ["Ga", 0.1683, 0.8364, 0.9998], ["Ga", 0.0014, 0.0023, 0.0005], ["Ga", 0.168, 0.3362, 0.9982], ["Ga", 0.3302, 0.6647, 0.0001], ["Ga", 0.3338, 0.1669, 0.9993], ["Ga", 0.5016, 0.5044, 0.0008], ["Ga", 0.6727, 0.8381, 0.0014], ["Ga", 0.4981, 0.9995, 0.0003], ["Ga", 0.6669, 0.3325, 0.9991], ["Ga", 0.8345, 0.6686, 0.9998], ["Ga", 0.8326, 0.1695, 0.998], ["N", 0.1676, 0.6684, 0.0145], ["N", 0.3326, 0.0018, 0.0146], ["N", 0.1685, 0.1705, 0.0134], ["N", 0.333, 0.4996, 0.0142], ["N", 0.4999, 0.8316, 0.0134], ["N", 0.5005, 0.3354, 0.0131], ["N", 0.6695, 0.6695, 0.0148], ["N", 0.836, 0.006, 0.0141], ["N", 0.6656, 0.1666, 0.0139], ["N", 0.8332, 0.5003, 0.0138], ["N", 1.0, 0.8351, 0.0142], ["N", 0.0011, 0.3332, 0.0136], ["Ga", 0.167, 0.6672, 0.0574], ["Ga", 0.333, 0.0003, 0.0573], ["Ga", 0.1673, 0.1677, 0.0568], ["Ga", 0.3329, 0.4995, 0.0572], ["Ga", 0.4997, 0.833, 0.0571], ["Ga", 0.5001, 0.3333, 0.0568], ["Ga", 0.6674, 0.667, 0.0576], ["Ga", 0.8341, 0.0016, 0.0572], ["Ga", 0.6669, 0.1669, 0.0569], ["Ga", 0.8331, 0.4999, 0.0571], ["Ga", 0.0001, 0.8335, 0.0572], ["Ga", 0.0002, 0.3328, 0.0568], ["N", 0.0, 0.5, 0.0715], ["N", 0.1667, 0.8333, 0.0715], ["N", 0.0, 0.0, 0.0715], ["N", 0.1667, 0.3333, 0.0715], ["N", 0.3333, 0.6667, 0.0715], ["N", 0.3333, 0.1667, 0.0715], ["N", 0.5, 0.5, 0.0715], ["N", 0.6667, 0.8333, 0.0715], ["N", 0.5, 0.0, 0.0715], ["N", 0.6667, 0.3333, 0.0715], ["N", 0.8333, 0.6667, 0.0715], ["N", 0.8333, 0.1667, 0.0715], ["Ga", 0.0, 0.5, 0.1148], ["Ga", 0.1667, 0.8333, 0.1148], ["Ga", 0.0, 0.0, 0.1148], ["Ga", 0.1667, 0.3333, 0.1148], ["Ga", 0.3333, 0.6667, 0.1148], ["Ga", 0.3333, 0.1667, 0.1148], ["Ga", 0.5, 0.5, 0.1148], ["Ga", 0.6667, 0.8333, 0.1148], ["Ga", 0.5, 0.0, 0.1148], ["Ga", 0.6667, 0.3333, 0.1148], ["Ga", 0.8333, 0.6667, 0.1148], ["Ga", 0.8333, 0.1667, 0.1148], ["N", 0.1667, 0.6667, 0.1289], ["N", 0.3333, 1.0, 0.1289], ["N", 0.1667, 0.1667, 0.1289], ["N", 0.3333, 0.5, 0.1289], ["N", 0.5, 0.8333, 0.1289], ["N", 0.5, 0.3333, 0.1289], ["N", 0.6667, 0.6667, 0.1289], ["N", 0.8333, 1.0, 0.1289], ["N", 0.6667, 0.1667, 0.1289], ["N", 0.8333, 0.5, 0.1289], ["N", 0.0, 0.8333, 0.1289], ["N", 1.0, 0.3333, 0.1289], ["Ga", 0.1667, 0.6667, 0.1721], ["Ga", 0.3333, 1.0, 0.1721], ["Ga", 0.1667, 0.1667, 0.1721], ["Ga", 0.3333, 0.5, 0.1721], ["Ga", 0.5, 0.8333, 0.1721], ["Ga", 0.5, 0.3333, 0.1721], ["Ga", 0.6667, 0.6667, 0.1721], ["Ga", 0.8333, 1.0, 0.1721], ["Ga", 0.6667, 0.1667, 0.1721], ["Ga", 0.8333, 0.5, 0.1721], ["Ga", 0.0, 0.8333, 0.1721], ["Ga", 1.0, 0.3333, 0.1721], ["N", 0.0, 0.5, 0.1863], ["N", 0.1667, 0.8333, 0.1863], ["N", 0.0, 0.0, 0.1863], ["N", 0.1667, 0.3333, 0.1863], ["N", 0.3333, 0.6667, 0.1863], ["N", 0.3333, 0.1667, 0.1863], ["N", 0.5, 0.5, 0.1863], ["N", 0.6667, 0.8333, 0.1863], ["N", 0.5, 0.0, 0.1863], ["N", 0.6667, 0.3333, 0.1863], ["N", 0.8333, 0.6667, 0.1863], ["N", 0.8333, 0.1667, 0.1863], ["Ga", 0.0, 0.5, 0.2295], ["Ga", 0.1667, 0.8333, 0.2295], ["Ga", 0.0, 0.0, 0.2295], ["Ga", 0.1667, 0.3333, 0.2295], ["Ga", 0.3333, 0.6667, 0.2295], ["Ga", 0.3333, 0.1667, 0.2295], ["Ga", 0.5, 0.5, 0.2295], ["Ga", 0.6667, 0.8333, 0.2295], ["Ga", 0.5, 0.0, 0.2295], ["Ga", 0.6667, 0.3333, 0.2295], ["Ga", 0.8333, 0.6667, 0.2295], ["Ga", 0.8333, 0.1667, 0.2295], ["N", 0.1667, 0.6667, 0.2437], ["N", 0.3333, 1.0, 0.2437], ["N", 0.1667, 0.1667, 0.2437], ["N", 0.3333, 0.5, 0.2437], ["N", 0.5, 0.8333, 0.2437], ["N", 0.5, 0.3333, 0.2437], ["N", 0.6667, 0.6667, 0.2437], ["N", 0.8333, 1.0, 0.2437], ["N", 0.6667, 0.1667, 0.2437], ["N", 0.8333, 0.5, 0.2437], ["N", 0.0, 0.8333, 0.2437], ["N", 1.0, 0.3333, 0.2437], ["H", 0.3333, 1.0, 0.2662], ["H", 0.1667, 0.1667, 0.2662], ["H", 0.3333, 0.5, 0.2662], ["H", 0.5, 0.8333, 0.2662], ["H", 0.6667, 0.6667, 0.2662], ["H", 0.6667, 0.1667, 0.2662], ["H", 0.8333, 0.5, 0.2662], ["H", 0.0, 0.8333, 0.2662], ["H", 1.0, 0.3333, 0.2662], ["O", 0.1745, 0.3374, 0.6597], ["O", 0.1732, 0.8232, 0.6581], ["O", 0.1895, 0.5174, 0.8584], ["Zr", 0.7161, 0.1321, 0.7526], ["O", 0.995, 0.0482, 0.905], ["Zr", 0.6808, 0.7674, 0.8658], ["O", 0.8784, 0.8552, 0.8645], ["O", 0.5725, 0.5518, 0.8613], ["Zr", 0.85, 0.8797, 0.9284], ["O", 0.7169, 0.6966, 0.821], ["O", 0.3215, 0.1579, 0.958], ["O", 0.5386, 0.0569, 0.8426], ["Zr", 0.5147, 0.6973, 0.9383], ["O", 0.6768, 0.6794, 0.9124], ["Zr", 0.1569, 0.9604, 0.687], ["O", 0.7917, 0.021, 0.7268], ["Zr", 0.2876, 0.7266, 0.8758], ["O", 0.4793, 0.3713, 0.9102], ["Zr", 0.9876, 0.0691, 0.7446], ["O", 0.0442, 0.0406, 0.6622], ["Zr", 0.0448, 0.6674, 0.7522], ["O", 0.5023, 0.8261, 0.7143], ["O", 0.6054, 0.1671, 0.9091], ["O", 0.636, 0.3491, 0.6591], ["O", 0.8153, 0.3496, 0.7542], ["O", 0.8292, 0.4924, 0.914], ["O", 0.9072, 0.9646, 0.7846], ["Zr", 0.2358, 0.1966, 0.8127], ["O", 0.9884, 0.7488, 0.7943], ["O", 0.6887, 0.8465, 0.9599], ["O", 0.3231, 0.6335, 0.9586], ["O", 0.5378, 0.0324, 0.6612], ["O", 0.3012, 0.6284, 0.6612], ["O", 0.7267, 0.3996, 0.8025], ["Zr", 0.5264, 0.5035, 0.8178], ["Zr", 0.2124, 0.5172, 0.8121], ["Zr", 0.6608, 0.4929, 0.9323], ["O", 0.219, 0.8406, 0.7664], ["O", 0.5261, 0.5425, 0.9599], ["O", 0.6372, 0.133, 0.7123], ["Zr", 0.1571, 0.4213, 0.745], ["O", 0.0029, 0.0138, 0.9594], ["Zr", 0.521, 0.84, 0.8107], ["O", 0.1556, 0.804, 0.8618], ["O", 0.0211, 0.3778, 0.9125], ["O", 0.8423, 0.6208, 0.7493], ["Zr", 0.3231, 0.0456, 0.7576], ["Zr", 0.4964, 0.6816, 0.7398], ["O", 0.1731, 0.3462, 0.9561], ["Zr", 0.1742, 0.8483, 0.8158], ["O", 0.1022, 0.7675, 0.7111], ["Zr", 0.8898, 0.114, 0.812], ["O", 0.9419, 0.2107, 0.7677], ["O", 0.6321, 0.6514, 0.7155], ["Zr", 0.0315, 0.3087, 0.8711], ["Al", 0.154, 0.4966, 0.9392], ["O", 0.338, 0.0423, 0.8034], ["O", 0.5381, 0.9872, 0.7805], ["Zr", 0.813, 0.2982, 0.9259], ["Zr", 0.1379, 0.6436, 0.6829], ["O", 0.0854, 0.5337, 0.7229], ["Zr", 0.6715, 0.4184, 0.7559], ["Zr", 0.7946, 0.7438, 0.7823], ["O", 0.0484, 0.1685, 0.8399], ["Zr", 0.6524, 0.5409, 0.6843], ["O", 0.4978, 0.8037, 0.8585], ["Zr", 0.0179, 0.6743, 0.9343], ["O", 0.5338, 0.1995, 0.7616], ["O", 0.4319, 0.6181, 0.8141], ["O", 0.334, 0.1325, 0.6609], ["O", 0.3096, 0.5985, 0.7639], ["O", 0.3234, 0.4949, 0.7141], ["O", 0.0302, 0.9538, 0.7193], ["O", 0.593, 0.372, 0.7135], ["O", 0.8347, 0.6667, 0.9585], ["O", 0.6666, 0.3413, 0.958], ["Al", 0.03, 0.1879, 0.6769], ["O", 0.1547, 0.8232, 0.9597], ["O", 0.4091, 0.9129, 0.8996], ["O", 0.8168, 0.6594, 0.6609], ["O", 0.3221, 0.3733, 0.8403], ["O", 0.6905, 0.9039, 0.9014], ["O", 0.4768, 0.4998, 0.6599], ["O", 0.6242, 0.7962, 0.7745], ["O", 0.9778, 0.8045, 0.9112], ["O", 0.1904, 0.2956, 0.8953], ["O", 0.453, 0.2951, 0.8097], ["O", 0.9799, 0.3471, 0.8252], ["Zr", 0.1646, 0.1694, 0.9327], ["O", 0.0759, 0.238, 0.7148], ["Zr", 0.5583, 0.1766, 0.8087], ["Zr", 0.6141, 0.0218, 0.8801], ["O", 0.4715, 0.9894, 0.9606], ["O", 0.5983, 0.5421, 0.7737], ["O", 0.2009, 0.3517, 0.7878], ["O", 0.1437, 0.0055, 0.8342], ["O", 0.0143, 0.5044, 0.96], ["Zr", 0.3854, 0.4396, 0.8836], ["Al", 0.8793, 0.3755, 0.7951], ["Al", 0.3226, 0.4879, 0.6754], ["O", 0.8632, 0.1507, 0.6636], ["O", 0.9908, 0.5099, 0.6591], ["O", 0.1965, 0.1234, 0.7674], ["O", 0.7194, 0.9521, 0.8318], ["O", 0.3945, 0.6125, 0.9016], ["O", 0.2455, 0.0673, 0.9048], ["Zr", 0.6577, 0.9702, 0.689], ["O", 0.2906, 0.7457, 0.8203], ["O", 0.0538, 0.5194, 0.7826], ["O", 0.6645, 0.8451, 0.6598], ["O", 0.7525, 0.1871, 0.8002], ["Zr", 0.4136, 0.0648, 0.9291], ["Zr", 0.0791, 0.9439, 0.8772], ["Zr", 0.5177, 0.1848, 0.6861], ["O", 0.3355, 0.0574, 0.7127], ["O", 0.821, 0.1985, 0.8807], ["O", 0.1672, 0.6433, 0.913], ["O", 0.8232, 0.1877, 0.958]]}, "structure_after_r2scan": {"lattice_angstrom": [[9.567, 5.524, 0.0], [-9.567, 5.524, 0.0], [0.0, 0.0, 45.262]], "sites_fractional": [["Ga", 0.9951, 0.4981, 0.6194], ["Ga", 0.1675, 0.8323, 0.6179], ["Ga", 0.001, 0.0026, 0.6208], ["Ga", 0.1657, 0.3333, 0.6177], ["Ga", 0.3299, 0.6657, 0.6198], ["Ga", 0.3309, 0.1635, 0.6207], ["Ga", 0.4962, 0.4985, 0.6182], ["Ga", 0.6657, 0.8328, 0.6206], ["Ga", 0.5013, 0.0022, 0.6208], ["Ga", 0.6642, 0.3363, 0.6201], ["Ga", 0.8319, 0.6665, 0.6212], ["Ga", 0.834, 0.1644, 0.6226], ["N", 0.1643, 0.6641, 0.6051], ["N", 0.335, 0.9998, 0.6055], ["N", 0.1674, 0.1668, 0.6054], ["N", 0.3315, 0.5011, 0.6051], ["N", 0.4969, 0.833, 0.6066], ["N", 0.4949, 0.3312, 0.6055], ["N", 0.6645, 0.6658, 0.606], ["N", 0.8339, 0.9995, 0.6063], ["N", 0.6702, 0.1699, 0.6071], ["N", 0.8306, 0.5007, 0.6056], ["N", 0.9989, 0.8345, 0.6067], ["N", 0.997, 0.3316, 0.6061], ["Ga", 0.1665, 0.6661, 0.5623], ["Ga", 0.3343, 0.0005, 0.5625], ["Ga", 0.167, 0.1662, 0.5625], ["Ga", 0.3333, 0.5005, 0.562], ["Ga", 0.4996, 0.8336, 0.5631], ["Ga", 0.4991, 0.3326, 0.5625], ["Ga", 0.6669, 0.6671, 0.5628], ["Ga", 0.8337, 0.0003, 0.5631], ["Ga", 0.6679, 0.1673, 0.5634], ["Ga", 0.8327, 0.5003, 0.5627], ["Ga", 0.9992, 0.8336, 0.563], ["Ga", 0.9986, 0.3326, 0.5628], ["N", 0.0, 0.5, 0.5484], ["N", 0.1667, 0.8333, 0.5484], ["N", 0.0, 0.0, 0.5484], ["N", 0.1667, 0.3333, 0.5484], ["N", 0.3333, 0.6667, 0.5484], ["N", 0.3333, 0.1667, 0.5484], ["N", 0.5, 0.5, 0.5484], ["N", 0.6667, 0.8333, 0.5484], ["N", 0.5, 0.0, 0.5484], ["N", 0.6667, 0.3333, 0.5484], ["N", 0.8333, 0.6667, 0.5484], ["N", 0.8333, 0.1667, 0.5484], ["Ga", 0.0, 0.5, 0.5051], ["Ga", 0.1667, 0.8333, 0.5051], ["Ga", 0.0, 0.0, 0.5051], ["Ga", 0.1667, 0.3333, 0.5051], ["Ga", 0.3333, 0.6667, 0.5051], ["Ga", 0.3333, 0.1667, 0.5051], ["Ga", 0.5, 0.5, 0.5051], ["Ga", 0.6667, 0.8333, 0.5051], ["Ga", 0.5, 0.0, 0.5051], ["Ga", 0.6667, 0.3333, 0.5051], ["Ga", 0.8333, 0.6667, 0.5051], ["Ga", 0.8333, 0.1667, 0.5051], ["N", 0.1667, 0.6667, 0.491], ["N", 0.3333, 1.0, 0.491], ["N", 0.1667, 0.1667, 0.491], ["N", 0.3333, 0.5, 0.491], ["N", 0.5, 0.8333, 0.491], ["N", 0.5, 0.3333, 0.491], ["N", 0.6667, 0.6667, 0.491], ["N", 0.8333, 1.0, 0.491], ["N", 0.6667, 0.1667, 0.491], ["N", 0.8333, 0.5, 0.491], ["N", 0.0, 0.8333, 0.491], ["N", 1.0, 0.3333, 0.491], ["Ga", 0.1667, 0.6667, 0.4477], ["Ga", 0.3333, 1.0, 0.4477], ["Ga", 0.1667, 0.1667, 0.4477], ["Ga", 0.3333, 0.5, 0.4477], ["Ga", 0.5, 0.8333, 0.4477], ["Ga", 0.5, 0.3333, 0.4477], ["Ga", 0.6667, 0.6667, 0.4477], ["Ga", 0.8333, 1.0, 0.4477], ["Ga", 0.6667, 0.1667, 0.4477], ["Ga", 0.8333, 0.5, 0.4477], ["Ga", 0.0, 0.8333, 0.4477], ["Ga", 1.0, 0.3333, 0.4477], ["N", 0.0, 0.5, 0.4336], ["N", 0.1667, 0.8333, 0.4336], ["N", 0.0, 0.0, 0.4336], ["N", 0.1667, 0.3333, 0.4336], ["N", 0.3333, 0.6667, 0.4336], ["N", 0.3333, 0.1667, 0.4336], ["N", 0.5, 0.5, 0.4336], ["N", 0.6667, 0.8333, 0.4336], ["N", 0.5, 0.0, 0.4336], ["N", 0.6667, 0.3333, 0.4336], ["N", 0.8333, 0.6667, 0.4336], ["N", 0.8333, 0.1667, 0.4336], ["Ga", 0.0, 0.5, 0.3904], ["Ga", 0.1667, 0.8333, 0.3904], ["Ga", 0.0, 0.0, 0.3904], ["Ga", 0.1667, 0.3333, 0.3904], ["Ga", 0.3333, 0.6667, 0.3904], ["Ga", 0.3333, 0.1667, 0.3904], ["Ga", 0.5, 0.5, 0.3904], ["Ga", 0.6667, 0.8333, 0.3904], ["Ga", 0.5, 0.0, 0.3904], ["Ga", 0.6667, 0.3333, 0.3904], ["Ga", 0.8333, 0.6667, 0.3904], ["Ga", 0.8333, 0.1667, 0.3904], ["N", 0.1667, 0.6667, 0.3762], ["N", 0.3333, 1.0, 0.3762], ["N", 0.1667, 0.1667, 0.3762], ["N", 0.3333, 0.5, 0.3762], ["N", 0.5, 0.8333, 0.3762], ["N", 0.5, 0.3333, 0.3762], ["N", 0.6667, 0.6667, 0.3762], ["N", 0.8333, 1.0, 0.3762], ["N", 0.6667, 0.1667, 0.3762], ["N", 0.8333, 0.5, 0.3762], ["N", 0.0, 0.8333, 0.3762], ["N", 1.0, 0.3333, 0.3762], ["H", 0.3333, 1.0, 0.3537], ["H", 0.1667, 0.1667, 0.3537], ["H", 0.3333, 0.5, 0.3537], ["H", 0.5, 0.8333, 0.3537], ["H", 0.6667, 0.6667, 0.3537], ["H", 0.6667, 0.1667, 0.3537], ["H", 0.8333, 0.5, 0.3537], ["H", 0.0, 0.8333, 0.3537], ["H", 1.0, 0.3333, 0.3537], ["Ga", 0.0027, 0.5002, 0.0011], ["Ga", 0.169, 0.8348, 0.0004], ["Ga", 0.0008, 0.0003, 0.0003], ["Ga", 0.1685, 0.3352, 0.9991], ["Ga", 0.3326, 0.6643, 0.9995], ["Ga", 0.3335, 0.1652, 0.999], ["Ga", 0.503, 0.5026, 0.0001], ["Ga", 0.6735, 0.8363, 0.0011], ["Ga", 0.4978, 0.001, 0.999], ["Ga", 0.6692, 0.3312, 0.9999], ["Ga", 0.8365, 0.6668, 0.0003], ["Ga", 0.834, 0.1682, 0.9986], ["N", 0.1703, 0.6675, 0.0145], ["N", 0.333, 0.0013, 0.0147], ["N", 0.1683, 0.1687, 0.0134], ["N", 0.3353, 0.4997, 0.014], ["N", 0.5012, 0.8329, 0.0125], ["N", 0.5014, 0.3337, 0.0129], ["N", 0.6702, 0.6677, 0.0147], ["N", 0.8363, 0.004, 0.0142], ["N", 0.6664, 0.1646, 0.014], ["N", 0.8353, 0.4992, 0.0143], ["N", 0.0008, 0.8344, 0.0143], ["N", 0.002, 0.3329, 0.014], ["Ga", 0.1674, 0.667, 0.0574], ["Ga", 0.3333, 0.0004, 0.0573], ["Ga", 0.1672, 0.1673, 0.0568], ["Ga", 0.3333, 0.4997, 0.0571], ["Ga", 0.4998, 0.8334, 0.0566], ["Ga", 0.5, 0.3331, 0.0567], ["Ga", 0.6674, 0.6667, 0.0575], ["Ga", 0.834, 0.0012, 0.0572], ["Ga", 0.6667, 0.1662, 0.0569], ["Ga", 0.8335, 0.4999, 0.0573], ["Ga", 0.0001, 0.8335, 0.0573], ["Ga", 0.0002, 0.3328, 0.057], ["N", 0.0, 0.5, 0.0715], ["N", 0.1667, 0.8333, 0.0715], ["N", 0.0, 0.0, 0.0715], ["N", 0.1667, 0.3333, 0.0715], ["N", 0.3333, 0.6667, 0.0715], ["N", 0.3333, 0.1667, 0.0715], ["N", 0.5, 0.5, 0.0715], ["N", 0.6667, 0.8333, 0.0715], ["N", 0.5, 0.0, 0.0715], ["N", 0.6667, 0.3333, 0.0715], ["N", 0.8333, 0.6667, 0.0715], ["N", 0.8333, 0.1667, 0.0715], ["Ga", 0.0, 0.5, 0.1148], ["Ga", 0.1667, 0.8333, 0.1148], ["Ga", 0.0, 0.0, 0.1148], ["Ga", 0.1667, 0.3333, 0.1148], ["Ga", 0.3333, 0.6667, 0.1148], ["Ga", 0.3333, 0.1667, 0.1148], ["Ga", 0.5, 0.5, 0.1148], ["Ga", 0.6667, 0.8333, 0.1148], ["Ga", 0.5, 0.0, 0.1148], ["Ga", 0.6667, 0.3333, 0.1148], ["Ga", 0.8333, 0.6667, 0.1148], ["Ga", 0.8333, 0.1667, 0.1148], ["N", 0.1667, 0.6667, 0.1289], ["N", 0.3333, 1.0, 0.1289], ["N", 0.1667, 0.1667, 0.1289], ["N", 0.3333, 0.5, 0.1289], ["N", 0.5, 0.8333, 0.1289], ["N", 0.5, 0.3333, 0.1289], ["N", 0.6667, 0.6667, 0.1289], ["N", 0.8333, 1.0, 0.1289], ["N", 0.6667, 0.1667, 0.1289], ["N", 0.8333, 0.5, 0.1289], ["N", 0.0, 0.8333, 0.1289], ["N", 1.0, 0.3333, 0.1289], ["Ga", 0.1667, 0.6667, 0.1721], ["Ga", 0.3333, 1.0, 0.1721], ["Ga", 0.1667, 0.1667, 0.1721], ["Ga", 0.3333, 0.5, 0.1721], ["Ga", 0.5, 0.8333, 0.1721], ["Ga", 0.5, 0.3333, 0.1721], ["Ga", 0.6667, 0.6667, 0.1721], ["Ga", 0.8333, 1.0, 0.1721], ["Ga", 0.6667, 0.1667, 0.1721], ["Ga", 0.8333, 0.5, 0.1721], ["Ga", 0.0, 0.8333, 0.1721], ["Ga", 1.0, 0.3333, 0.1721], ["N", 0.0, 0.5, 0.1863], ["N", 0.1667, 0.8333, 0.1863], ["N", 0.0, 0.0, 0.1863], ["N", 0.1667, 0.3333, 0.1863], ["N", 0.3333, 0.6667, 0.1863], ["N", 0.3333, 0.1667, 0.1863], ["N", 0.5, 0.5, 0.1863], ["N", 0.6667, 0.8333, 0.1863], ["N", 0.5, 0.0, 0.1863], ["N", 0.6667, 0.3333, 0.1863], ["N", 0.8333, 0.6667, 0.1863], ["N", 0.8333, 0.1667, 0.1863], ["Ga", 0.0, 0.5, 0.2295], ["Ga", 0.1667, 0.8333, 0.2295], ["Ga", 0.0, 0.0, 0.2295], ["Ga", 0.1667, 0.3333, 0.2295], ["Ga", 0.3333, 0.6667, 0.2295], ["Ga", 0.3333, 0.1667, 0.2295], ["Ga", 0.5, 0.5, 0.2295], ["Ga", 0.6667, 0.8333, 0.2295], ["Ga", 0.5, 0.0, 0.2295], ["Ga", 0.6667, 0.3333, 0.2295], ["Ga", 0.8333, 0.6667, 0.2295], ["Ga", 0.8333, 0.1667, 0.2295], ["N", 0.1667, 0.6667, 0.2437], ["N", 0.3333, 1.0, 0.2437], ["N", 0.1667, 0.1667, 0.2437], ["N", 0.3333, 0.5, 0.2437], ["N", 0.5, 0.8333, 0.2437], ["N", 0.5, 0.3333, 0.2437], ["N", 0.6667, 0.6667, 0.2437], ["N", 0.8333, 1.0, 0.2437], ["N", 0.6667, 0.1667, 0.2437], ["N", 0.8333, 0.5, 0.2437], ["N", 0.0, 0.8333, 0.2437], ["N", 1.0, 0.3333, 0.2437], ["H", 0.3333, 1.0, 0.2662], ["H", 0.1667, 0.1667, 0.2662], ["H", 0.3333, 0.5, 0.2662], ["H", 0.5, 0.8333, 0.2662], ["H", 0.6667, 0.6667, 0.2662], ["H", 0.6667, 0.1667, 0.2662], ["H", 0.8333, 0.5, 0.2662], ["H", 0.0, 0.8333, 0.2662], ["H", 1.0, 0.3333, 0.2662], ["O", 0.1701, 0.336, 0.6595], ["O", 0.1684, 0.8209, 0.6588], ["O", 0.1878, 0.5191, 0.8575], ["Zr", 0.7064, 0.1395, 0.7528], ["O", 0.9945, 0.0554, 0.9048], ["Zr", 0.6579, 0.7433, 0.8693], ["O", 0.859, 0.8505, 0.8704], ["O", 0.5837, 0.532, 0.8606], ["Zr", 0.8486, 0.8797, 0.9265], ["O", 0.6896, 0.7159, 0.822], ["O", 0.316, 0.1579, 0.958], ["O", 0.543, 0.101, 0.8478], ["Zr", 0.5193, 0.6915, 0.9368], ["O", 0.6859, 0.6702, 0.9131], ["Zr", 0.1478, 0.9577, 0.6872], ["O", 0.776, 0.0183, 0.7275], ["Zr", 0.2867, 0.7363, 0.8747], ["O", 0.4946, 0.3382, 0.9119], ["Zr", 0.9714, 0.0654, 0.7438], ["O", 0.0382, 0.0394, 0.6619], ["Zr", 0.0252, 0.6655, 0.752], ["O", 0.486, 0.8248, 0.714], ["O", 0.6205, 0.1645, 0.9099], ["O", 0.6313, 0.349, 0.6598], ["O", 0.8023, 0.3602, 0.7556], ["O", 0.8387, 0.49, 0.9143], ["O", 0.8904, 0.9702, 0.7846], ["Zr", 0.2257, 0.1929, 0.8109], ["O", 0.9699, 0.7493, 0.7956], ["O", 0.691, 0.8356, 0.96], ["O", 0.3299, 0.6323, 0.9577], ["O", 0.5281, 0.0309, 0.6615], ["O", 0.2981, 0.6283, 0.6612], ["O", 0.7096, 0.4032, 0.8047], ["Zr", 0.5179, 0.4953, 0.8175], ["Zr", 0.1966, 0.5225, 0.8117], ["Zr", 0.675, 0.49, 0.9337], ["O", 0.2008, 0.8429, 0.7672], ["O", 0.5282, 0.5337, 0.9592], ["O", 0.6351, 0.1384, 0.7114], ["Zr", 0.1409, 0.4143, 0.745], ["O", 0.9993, 0.0089, 0.9592], ["Zr", 0.5226, 0.8314, 0.8107], ["O", 0.151, 0.8066, 0.8614], ["O", 0.028, 0.3787, 0.9133], ["O", 0.8258, 0.62, 0.7495], ["Zr", 0.3141, 0.0472, 0.758], ["Zr", 0.4799, 0.6781, 0.7391], ["O", 0.1733, 0.3448, 0.9572], ["Zr", 0.1629, 0.8472, 0.8155], ["O", 0.0944, 0.7667, 0.7114], ["Zr", 0.8867, 0.1292, 0.8122], ["O", 0.939, 0.2216, 0.7656], ["O", 0.6128, 0.6465, 0.7148], ["Zr", 0.04, 0.3139, 0.8721], ["Al", 0.1589, 0.4956, 0.9397], ["O", 0.3284, 0.0482, 0.8046], ["O", 0.5333, 0.9872, 0.7851], ["Zr", 0.8205, 0.294, 0.9267], ["Zr", 0.136, 0.6435, 0.6838], ["O", 0.0731, 0.5316, 0.724], ["Zr", 0.6461, 0.4128, 0.7577], ["Zr", 0.7845, 0.7489, 0.7839], ["O", 0.0485, 0.1767, 0.8397], ["Zr", 0.6464, 0.54, 0.6849], ["O", 0.4983, 0.8073, 0.8581], ["Zr", 0.025, 0.6754, 0.9338], ["O", 0.532, 0.1865, 0.7601], ["O", 0.4128, 0.5981, 0.8162], ["O", 0.3267, 0.1323, 0.6612], ["O", 0.2941, 0.5896, 0.7645], ["O", 0.308, 0.492, 0.7138], ["O", 0.0156, 0.9508, 0.7184], ["O", 0.5761, 0.3698, 0.7144], ["O", 0.8414, 0.6561, 0.9594], ["O", 0.6782, 0.3388, 0.959], ["Al", 0.0245, 0.1868, 0.6764], ["O", 0.1538, 0.8158, 0.9607], ["O", 0.4086, 0.9215, 0.8976], ["O", 0.8115, 0.6586, 0.6614], ["O", 0.3435, 0.3332, 0.843], ["O", 0.6696, 0.885, 0.9041], ["O", 0.4714, 0.4977, 0.6602], ["O", 0.6085, 0.7948, 0.7729], ["O", 0.9867, 0.8114, 0.9122], ["O", 0.202, 0.3047, 0.8967], ["O", 0.444, 0.3046, 0.7954], ["O", 0.9709, 0.3539, 0.8252], ["Zr", 0.1597, 0.1681, 0.9339], ["O", 0.0659, 0.2343, 0.7142], ["Zr", 0.5497, 0.1778, 0.8093], ["Zr", 0.6215, 0.0266, 0.8784], ["O", 0.4694, 0.0073, 0.9597], ["O", 0.5979, 0.5572, 0.7746], ["O", 0.187, 0.3476, 0.7908], ["O", 0.1215, 0.9962, 0.8328], ["O", 0.0214, 0.5054, 0.9602], ["Zr", 0.4037, 0.4089, 0.885], ["Al", 0.8661, 0.3861, 0.7964], ["Al", 0.3167, 0.4863, 0.6753], ["O", 0.8579, 0.1504, 0.6634], ["O", 0.992, 0.5093, 0.6598], ["O", 0.1801, 0.1162, 0.7661], ["O", 0.7138, 0.9799, 0.8324], ["O", 0.428, 0.5997, 0.898], ["O", 0.2418, 0.0715, 0.9037], ["Zr", 0.6466, 0.969, 0.6893], ["O", 0.2893, 0.7508, 0.8204], ["O", 0.0389, 0.531, 0.7842], ["O", 0.6584, 0.846, 0.6602], ["O", 0.7466, 0.1979, 0.7993], ["Zr", 0.4229, 0.0847, 0.9266], ["Zr", 0.0714, 0.9475, 0.8769], ["Zr", 0.5089, 0.1852, 0.6866], ["O", 0.3253, 0.0556, 0.7132], ["O", 0.8311, 0.1949, 0.8815], ["O", 0.1786, 0.6449, 0.9125], ["O", 0.8314, 0.1828, 0.9585]]}, "definitions": "The barrier for holes is the channel's valence edge less the insulator's, and that for electrons is the insulator's conduction edge less the channel's. By our own rule, the glass's valence edge passes over one filled level for every 20 anions, which in oxides usually puts it 0.2 to 0.7 eV under the highest, and with nitrogen can put it further. Its conduction edge passes over up to as many empty levels that are spread over fewer than ten atoms.", "run_times": ["r²SCAN and HSE06 on the channel's crystal (4 atoms): 11 s on 16 vCPUs (Intel Xeon).", "melt, quench and vibrations of the glass with PET-MAD, 6 runs (103 atoms): 2,084 to 2,220 s each on 4 vCPUs (AMD EPYC).", "r²SCAN relaxation of the glass in the DFT code, 6 runs (103 atoms): 127 to 911 s each on 16 vCPUs (AMD EPYC, Intel Xeon).", "levels of the glass in the DFT code, once with HSE06 and twice with dielectric-dependent PBE0, 6 runs (103 atoms): 203 to 425 s each on 16 vCPUs (AMD EPYC, Intel Xeon).", "melt and quench of the insulator on the channel with PET-MAD, 10 runs (286 atoms): 629 to 1,552 s each on 16 vCPUs (AMD EPYC, Intel Xeon).", "r²SCAN relaxation of the stack in the DFT code, 10 runs (376 atoms): 419 to 1,064 s each on 16 vCPUs (AMD EPYC, Intel Xeon)."]}